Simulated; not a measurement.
{"material": "amorphous Ge₂₈La₂₆Nb₂₆Pb₂₀ oxide", "family": "optical oxide films and glasses", "design": {"base": "Ge", "second": "La", "second_percent": 26, "third": "Nb", "third_percent": 26, "fourth": "Pb", "fourth_percent": 20}, "nominal_atomic_percent": {"Ge": 10.0, "La": 9.29, "Nb": 9.29, "O": 64.29, "Pb": 7.14}, "method": "One cell of this glass, which learned potentials quenched from the melt and DFT then relaxed. One cell's values scatter about the glass's. Springs kept the hot anions from pairing. So fast a quench leaves more disorder than a real glass has, and the composition may really crystallise or unmix. VASP then calculated the cells in r²SCAN+rVV10 at one k-point, without spin. A cell counts as relaxed if no force is over 0.15 eV/Å. A learned potential proposes how the ions follow a strain or a field, and directions in which it slides are pinned. That can leave one cell's modulus a fifth too high. The moduli are Voigt's averages, an upper bound. Neighbours are counted within 1.32 times the cation's usual distance to its three nearest anions, and their means are over the cations. The mean bond length averages each kind of bond's median. The formation energy is from the elements' crystals and molecules, whose runs had their own cutoff and k-meshes, with no correction. The electrons' responses are plain r²SCAN's. The spectrum is of independent electrons on a finer mesh, with the empty bands raised by HSE06's shift. Tauc's line is fitted where α is 30,000 to 200,000 per cm, and no gap is given where it ends well below the cells' lowest transitions. The index is at 633 nm, from ε∞ in a finite field, with that spectrum's dispersion.", "check_against_measurements": {"summary": "Against measurements on dense films and bulk glasses of oxides and oxynitrides, this method's mean error, and its root-mean-square error in a change, were: density 1% low and 5% (45 cases); Young's modulus 18% low and 21% (29 cases); index 1% high and 3% (34 cases); dielectric constant κ 3% low and 37% (76 cases); Tauc gap 13% low and 23% (31 cases, and 1 with no value). Over amorphous materials of all sorts, they were 1% high and 2% for 50 bond lengths, and 1% high and 13% for 53 coordination numbers. No formation energy or thermal conductivity was compared.", "properties": {"density": {"bar": "met", "least_change_taken_as_resolved": "12%"}, "Young's modulus": {"bar": "missed, with an error in a change of 21% (23% among films), against a bar of 11% and 64% for predicting no change", "least_change_taken_as_resolved": "26%"}, "refractive index": {"bar": "missed, with an error in a change of 4.1% among films, against a bar of 3.5% and 19% for predicting no change", "least_change_taken_as_resolved": "7%"}, "dielectric constant κ": {"bar": "missed, with an error in a change of 37% (45% among films), against a bar of 15% and 90% for predicting no change", "least_change_taken_as_resolved": "57%"}, "Tauc gap": {"bar": "missed, with an error in a change of 23%, against a bar of 9% and 39% for predicting no change", "least_change_taken_as_resolved": "26%"}, "mean bond length": {"bar": "missed, with an error in a change of 2.7% among films, against a bar of 2% and 22% for predicting no change", "least_change_taken_as_resolved": "4%"}, "mean coordination number": {"bar": "missed, with an error in a change of 13% (15% among films), against a bar of 10% and 69% for predicting no change", "least_change_taken_as_resolved": "17%"}}}, "atoms_in_the_cell": {"Ge": 10, "La": 9, "Nb": 9, "O": 63, "Pb": 7}, "density_g_per_cm3": 5.57, "youngs_modulus_gpa": 51.555, "mean_coordination": 5.514, "mean_bond_length_angstrom": 2.22, "formation_energy_ev_per_atom": -2.562, "static_dielectric_constant": 16.671, "refractive_index": 2.015, "tauc_gap_ev": 4.159, "bulk_modulus_gpa": 46.451, "shear_modulus_gpa": 19.602, "electronic_dielectric_constant": 3.896, "hse06_gap_between_levels_at_gamma_ev": 4.11, "failures": [], "structure_from_the_learned_potential": {"cubic_cell_side_angstrom": 11.717, "positions_angstrom": {"Ge": [[1.416, 4.01, 6.059], [0.927, 10.079, 3.753], [7.014, 1.481, 0.528], [0.853, 10.602, 0.562], [7.297, 10.646, 10.532], [5.962, 7.085, 3.508], [7.146, 6.751, 6.47], [4.951, 9.89, 8.603], [0.134, 2.264, 3.463], [4.252, 7.514, 10.663]], "La": [[3.836, 6.305, 6.022], [11.361, 0.036, 6.022], [1.996, 4.145, 9.301], [10.729, 9.986, 9.413], [2.925, 7.873, 1.91], [8.238, 0.935, 3.942], [11.612, 7.37, 5.467], [6.517, 4.714, 9.26], [9.788, 4.094, 6.168]], "Nb": [[8.713, 1.395, 8.101], [4.888, 2.673, 6.283], [10.309, 6.422, 8.968], [1.734, 3.523, 1.312], [5.903, 10.09, 1.858], [2.022, 7.943, 8.406], [6.769, 3.941, 4.162], [2.11, 11.546, 9.264], [7.971, 10.04, 7.038]], "O": [[5.512, 6.332, 10.64], [2.583, 6.139, 8.057], [5.599, 0.483, 0.921], [2.148, 5.303, 1.499], [3.484, 2.791, 1.06], [6.103, 2.815, 2.88], [2.482, 1.668, 9.216], [5.37, 2.758, 8.038], [0.994, 3.276, 11.4], [1.611, 5.583, 5.32], [10.999, 11.067, 11.623], [9.534, 1.562, 6.406], [10.49, 7.846, 10.261], [5.608, 10.625, 10.021], [10.319, 6.122, 7.098], [5.878, 6.216, 7.556], [10.013, 0.852, 9.305], [8.669, 5.768, 9.371], [10.512, 5.703, 4.414], [0.399, 2.835, 5.126], [7.37, 0.14, 7.797], [0.19, 7.891, 7.975], [8.658, 3.467, 3.953], [1.662, 9.549, 9.478], [8.297, 9.853, 9.376], [2.534, 6.955, 10.588], [4.172, 8.373, 9.073], [7.708, 0.673, 10.742], [4.249, 6.799, 3.521], [6.1, 7.491, 5.219], [5.964, 9.625, 7.252], [7.763, 5.26, 5.796], [11.15, 9.795, 4.647], [8.012, 10.673, 5.378], [1.105, 8.894, 0.593], [8.228, 8.055, 6.913], [2.652, 8.455, 6.745], [4.214, 3.978, 10.281], [3.643, 11.001, 8.171], [10.698, 1.018, 3.768], [1.771, 11.152, 4.895], [6.504, 8.372, 2.504], [11.459, 3.535, 2.284], [0.967, 11.041, 2.263], [6.588, 11.145, 3.148], [8.401, 1.402, 1.574], [1.561, 8.452, 3.719], [1.722, 2.075, 2.764], [7.245, 10.009, 0.42], [1.941, 11.554, 11.234], [4.478, 8.549, 0.314], [0.411, 3.884, 7.456], [6.704, 2.426, 5.506], [9.85, 10.408, 7.287], [4.128, 10.07, 2.474], [6.848, 5.617, 3.126], [4.235, 1.09, 5.693], [6.582, 3.046, 11.549], [8.319, 3.161, 8.326], [11.626, 5.406, 9.774], [0.633, 11.595, 8.204], [5.099, 4.347, 5.144], [3.062, 3.593, 6.585]], "Pb": [[4.98, 4.577, 0.659], [4.638, 1.795, 10.175], [3.901, 10.538, 5.385], [4.179, 1.245, 2.624], [10.232, 1.478, 11.544], [0.313, 6.818, 11.675], [9.696, 5.037, 2.565]]}}, "structure_relaxed_by_dft": {"cubic_cell_side_angstrom": 11.626, "positions_angstrom": {"Ge": [[1.394, 3.956, 6.031], [0.97, 10.039, 3.729], [6.98, 1.489, 0.481], [0.943, 10.583, 0.564], [7.206, 10.582, 10.402], [5.935, 7.024, 3.469], [7.081, 6.687, 6.437], [4.912, 9.802, 8.471], [0.13, 2.231, 3.439], [4.218, 7.475, 10.568]], "La": [[3.789, 6.248, 5.969], [11.279, 0.048, 6.0], [1.929, 4.105, 9.272], [10.651, 9.941, 9.406], [2.895, 7.789, 1.881], [8.171, 0.902, 3.864], [11.499, 7.342, 5.42], [6.448, 4.641, 9.222], [9.711, 4.039, 6.121]], "Nb": [[8.602, 1.385, 8.09], [4.861, 2.609, 6.254], [10.203, 6.401, 8.911], [1.737, 3.492, 1.315], [5.833, 10.018, 1.793], [1.978, 7.857, 8.386], [6.727, 3.884, 4.137], [2.128, 11.455, 9.171], [7.949, 9.941, 6.971]], "O": [[5.479, 6.297, 10.601], [2.506, 6.056, 7.981], [5.568, 0.477, 0.884], [2.155, 5.28, 1.429], [3.466, 2.745, 1.046], [6.095, 2.729, 2.854], [2.433, 1.675, 9.098], [5.332, 2.688, 8.017], [0.962, 3.157, 11.33], [1.579, 5.519, 5.265], [11.019, 11.113, 11.531], [9.456, 1.556, 6.41], [10.346, 7.801, 10.265], [5.507, 10.531, 9.921], [10.267, 6.055, 7.049], [5.799, 6.14, 7.501], [9.937, 0.863, 9.26], [8.548, 5.764, 9.267], [10.412, 5.714, 4.322], [0.329, 2.814, 5.109], [7.292, 0.102, 7.71], [0.129, 7.854, 7.991], [8.627, 3.415, 3.911], [1.649, 9.492, 9.452], [8.21, 9.754, 9.266], [2.482, 6.953, 10.461], [4.141, 8.282, 8.953], [7.56, 0.716, 10.537], [4.219, 6.722, 3.482], [6.073, 7.457, 5.171], [5.937, 9.493, 7.136], [7.693, 5.203, 5.735], [11.088, 9.722, 4.592], [8.032, 10.566, 5.3], [1.066, 8.852, 0.651], [8.207, 7.955, 6.881], [2.591, 8.364, 6.709], [4.133, 3.98, 10.23], [3.604, 10.899, 8.002], [10.627, 0.959, 3.723], [1.791, 11.097, 4.899], [6.449, 8.303, 2.441], [11.362, 3.466, 2.222], [1.075, 11.04, 2.264], [6.5, 11.053, 3.119], [8.389, 1.387, 1.494], [1.622, 8.411, 3.71], [1.774, 2.135, 2.842], [7.212, 9.949, 0.385], [2.078, 11.488, 11.16], [4.431, 8.543, 0.296], [0.383, 3.837, 7.433], [6.698, 2.399, 5.498], [9.822, 10.293, 7.251], [4.06, 10.006, 2.431], [6.813, 5.552, 3.07], [4.25, 1.032, 5.604], [6.541, 3.072, 11.444], [8.235, 3.162, 8.296], [11.457, 5.348, 9.775], [0.612, 11.508, 8.165], [5.055, 4.28, 5.102], [3.032, 3.511, 6.533]], "Pb": [[4.944, 4.573, 0.714], [4.528, 1.775, 10.193], [3.917, 10.381, 5.307], [4.103, 1.165, 2.648], [10.279, 1.646, 11.446], [0.191, 6.792, 0.04], [9.573, 5.009, 2.494]]}}, "run_times": ["melt and quench on the learned potential PET-MAD-S 1.6 (with VASP's single points, to correct its pressure), 6 runs (98 to 101 atoms): 9,077 to 11,689 s each on 4 vCPUs (AMD EPYC).", "r²SCAN+rVV10 relaxation in VASP, 6 runs (98 to 101 atoms): 950 to 5,556 s each on 16 vCPUs (AMD EPYC, Intel Xeon).", "r²SCAN response to a field in VASP, 4 runs (98 atoms): 3,193 to 7,136 s each on 16 vCPUs (AMD EPYC).", "r²SCAN response to a field in VASP (again, by damped steps, as the Born charges had missed their sum rule), 4 runs (98 atoms): 2,745 to 5,713 s each on 16 vCPUs (AMD EPYC, Intel Xeon).", "r²SCAN+rVV10 force constants in VASP, 4 runs (98 atoms): 1,238 to 2,287 s each on 16 vCPUs (AMD EPYC, Intel Xeon).", "r²SCAN+rVV10 elastic constants in VASP, with no result: 3,613 s on 16 vCPUs (Intel Xeon).", "HSE06 levels in VASP, 4 runs (98 atoms): 343 to 973 s each on 16 vCPUs (AMD EPYC, Intel Xeon).", "r²SCAN optical spectrum in VASP, 4 runs (98 atoms): 867 to 1,340 s each on 16 vCPUs (AMD EPYC, Intel Xeon).", "r²SCAN+rVV10 elastic constants in VASP, 5 runs (98 to 101 atoms): 3,415 to 7,649 s each on 16 vCPUs (AMD EPYC)."]}